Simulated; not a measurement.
{"formula": "Ba3Ga2Ge2", "space_group": "C2/m", "property": "relaxed structure and formation energy", "method": {"name": "r²SCAN", "program": "dft", "known_error": "On alloys and other crystals with few anions or none in our tests, it missed measured formation enthalpies by 0.05 eV per atom and volumes by 1.5% on average. Its competing phases and elements may have used any of our builds. Put on one zero, their energies agreed within 0.13 meV per atom in nine of ten, but about one magnetic run in fifty ended in another state."}, "notes": ["The hull is built from a list of measured and predicted phases of these elements, in the same method. Most of those were relaxed by a learned potential and then loosely by DFT, which in a few left the potential's cell as it was.", "The states at the Fermi level are averaged over about 0.1 eV.", "A label such as Ba1 counts that element's sites, in the structure's order.", "The formation energy is relative to bcc Ba, α-Ga and diamond Ge."], "structure": {"cell": {"a": 12.422, "b": 4.785, "c": 8.187, "beta": 115.17}, "sites": [["Ba", "2a", 0, 0, 0], ["Ba", "4i", 0.177, 0, 0.6129], ["Ga", "4i", 0.2972, 0, 0.0738], ["Ge", "4i", 0.4965, 0, 0.6621]], "relaxed_in": "r²SCAN", "before_relaxation": {"source": "a calculated one from the Alexandria database", "space_group": "C2/m", "cell": {"a": 12.439, "b": 4.818, "c": 8.362, "beta": 115.65}, "sites": [["Ba", "2a", 0, 0, 0], ["Ba", "4i", 0.18, 0, 0.62], ["Ga", "4i", 0.3019, 0, 0.0705], ["Ge", "4i", 0.4923, 0, 0.6586]]}}, "values": {"formation_energy_eV_per_atom": -0.596, "energy_above_hull_meV_per_atom": 84, "cohesive_energy_eV_per_atom": 3.39, "band_gap_eV": 0.0, "states_at_fermi_level_per_eV_per_atom": 0.52, "unenhanced_sommerfeld_coefficient_mJ_per_K2_per_mol_of_atoms": 1.22, "density_g_per_cm3": 5.25, "volume_Å3_per_atom": 31.46, "magnetic_order": "none", "dimensions_of_bonding": 3, "is_polar": false, "nearest_neighbours_Å": {"Ga–Ge": 2.56, "Ba–Ge": 3.36, "Ba–Ga": 3.42}, "neighbours": {"Ba1": "6 Ga (2 at 3.48 and 4 at 3.71 Å) and 4 Ge at 3.64 Å", "Ba2": "5 Ge (2 at 3.36, 2 at 3.42 and 1 at 3.82 Å), 3 Ga at 3.42 Å and 3 Ba (2 at 3.91 and 1 at 3.98 Å)", "Ga": "1 Ge at 2.56 Å, 2 Ga at 2.71 Å and 6 Ba (3 at 3.42, 1 at 3.48 and 2 at 3.71 Å)", "Ge": "1 Ga at 2.56 Å, 1 Ge at 2.69 Å (Ga–Ge–Ge 113°) and 7 Ba at 3.36 to 3.82 Å"}, "lowest_mixture_of_other_formulas": [{"formula": "Ba2Ga3Ge", "space_group": "Fmmm", "share_of_atoms": 0.571, "formation_energy_eV_per_atom": -0.638, "structure_is_from": "OQMD"}, {"formula": "BaGe", "space_group": "Cmcm", "share_of_atoms": 0.286, "formation_energy_eV_per_atom": -0.719, "structure_is_from": "the Materials Project"}, {"formula": "Ba2Ge", "space_group": "Pnma", "share_of_atoms": 0.143, "formation_energy_eV_per_atom": -0.64, "structure_is_from": "the Materials Project"}], "energy_above_that_mixture_meV_per_atom": 66}, "notes_on_the_results": {"notes": ["DFT reaches this structure both by itself and after a learned potential has taken the relaxation's first steps. No distortion of lower symmetry was looked for, except any that an order of spins or orbitals brings, so the crystal may be unstable against one.", "The crystal lies 84 meV per atom above another structure of this formula, one built by analogy with a form of Ba₃Al₂Ge₂, in space group Immm. That structure has a formation energy of −0.680 eV per atom and 31.2 Å³ per atom, and is listed with 7 atoms in its primitive cell. On its own mesh of k-points, that structure's gap is zero in r²SCAN.", "No lower state came from starting with parallel or opposed spins."]}, "run_times": {"relaxation_and_ground_state": ["The learned potential PET-MAD, first guess at the structure, which DFT may not use (7 atoms): 9 s on 4 vCPUs (AMD EPYC).", "r²SCAN single point, 8 runs (7 atoms): from 14 s (45 k-points, spin-polarised) to 83 s (180 k-points, spin-polarised, light settings) on 4 vCPUs (Intel Xeon), summing to 3.9 min.", "r²SCAN single point, 4 runs: from 13 s (14 atoms, 90 k-points, spin-polarised, light settings) to 28 s (14 atoms, 96 k-points, spin-polarised, light settings) on 16 vCPUs (Intel Xeon), summing to 78 s.", "r²SCAN relaxation (7 atoms, 200 k-points, 7 steps): 19 s on 16 vCPUs (Intel Xeon).", "r²SCAN relaxation (7 atoms, 72 k-points, 4 steps): 22 s on 4 vCPUs (Intel Xeon).", "r²SCAN single point with band energies (7 atoms, 240 k-points, bands at 282 k-points): 20 s on 16 vCPUs (Intel Xeon).", "Together these used 49 vCPU-minutes."]}}